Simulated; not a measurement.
{"formula": "Mg3Sb2", "space_group": "P-3m1", "property": "relaxed structure and ground state", "method": {"name": "PBE", "program": "VASP 6.6.1", "in_general": "The crystal is relaxed with density functional theory in VASP, a plane-wave PAW code, using PBE, a GGA functional, with spin. DFT starts from a learned potential's guess (PET-MAD or PET-OMat) where that lies near the starting structure, and from the starting structure too where the guess goes far. A few collinear magnetic orders are tried wherever a moment survives, and the relaxation keeps the starting symmetry unless such an order lowers it. All this is at 0 K, for perfectly ordered crystals, without zero-point energy, spin–orbit coupling, a Hubbard U or long-range dispersion forces. VASP gives the energies, forces and stresses, and our own optimiser moves the atoms and the cell, with the stress corrected for the finite cutoff."}, "values": {"volume_Å3_per_atom": 26.62, "density_g_per_cm3": 3.95, "formation_energy_eV_per_atom": -0.373, "band_gap_eV": 0.1, "least_direct_gap_eV": 1.01, "magnetic_order": "none"}, "structure": {"cell": {"a": 4.596, "c": 7.274}, "sites": [["Mg", "1a", 0, 0, 0], ["Mg", "2d", "1/3", "2/3", 0.3679], ["Sb", "2d", "1/3", "2/3", 0.7742]], "relaxed_in": "PBE", "starting_structure": "a measured one from the Crystallography Open Database", "before_relaxation": {"space_group": "P-3m1", "cell": {"a": 4.573, "c": 7.229}, "sites": [["Mg", "1a", 0, 0, 0], ["Mg", "2d", "1/3", "2/3", 0.37], ["Sb", "2d", "1/3", "2/3", 0.765]]}}, "measured": ["Measured at an unlisted temperature: a = 4.573 Å and c = 7.229 Å (Zeitschrift für Physikalische Chemie, Abteilung B: Chemie der Elementarprozesse, Aufbau der Materie 21, 138, 1933; COD 1539534). Cells that old were often given in kX units, and so may be 0.2% too short. The relaxed volume is 1.6% larger. In the measured cell, the relaxed fractional coordinates put every atom within 0.07 Å of its measured place."], "notes_on_the_results": {"notes": ["Relaxed Mg₃Sb₂: space group P-3m1, 5 atoms in the primitive cell, 26.62 Å³ per atom, 3.95 g/cm³", "Neighbours: Mg1 has 6 Sb at 3.12 Å [octahedron, angles 85 to 95°]. Mg2 has 4 Sb (3 at 2.85 and 1 at 2.96 Å) and 3 Mg at 3.28 Å. Sb has 7 Mg (3 at 2.85, 1 at 2.96 and 3 at 3.12 Å).", "Formation energy: −0.373 eV per atom, from hcp Mg (space group P6_3/mmc) and rhombohedral Sb (space group R-3m).", "Magnetism: no moments survive from a start with parallel spins.", "Band gap (PBE): 0.10 eV, indirect, from Γ to a point near k = (0.42, 0, 0.34). The least direct gap is 1.01 eV, at Γ. Here k is in the reciprocal axes of the conventional cell."]}, "run_times": {"this_calculation": ["VASP, PBE single point, 2 runs (5 atoms): 17 s (48 k-points, spin-polarised, light settings) and 21 s (196 k-points) on 16 vCPUs.", "The learned potential PET-OMat, finite-difference Hessian to precondition DFT's relaxation, 2 runs (5 atoms): 9 to 13 s each on 4 vCPUs (Intel Xeon).", "VASP, PBE relaxation, 2 runs (5 atoms, 2 steps): 36 s (100 k-points) and 46 s (196 k-points) on 16 vCPUs.", "VASP, PBE single point with band energies (5 atoms, 196 k-points, bands at 184 k-points): 81 s on 16 vCPUs (AMD EPYC).", "Together these used 55 vCPU-minutes."]}}